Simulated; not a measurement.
{"material": "amorphous SiO₂/largely crystalline HfO₂ with an oxide layer of 50% Ga and 50% Sn", "family": "dipole layers between amorphous silica and largely crystalline hafnia", "design": {"dopant": "Sn", "codopant": "Ga", "share": 50}, "added_cations_1e14_per_cm2": {"Ga": 3.63, "Sn": 3.63}, "method": "Learned potentials made this structure. NEP89 quenched the two films, and PET-MAD relaxed them, and then, with every mass set to 25 u, melted the middle of the stack at 5000 K, held it at 3200 K for 4.5 ps, cooled it to 1400 K in 9 ps and then to 100 K, and relaxed it. r²SCAN at 500 eV (PAW, Γ point, dipole correction) then relaxed it for up to 12 steps, towards 0.12 eV/Å. Atoms tagged 0 stayed where the potentials put them, and those tagged 2 moved as one body. The undoped stacks' and crystalline oxides' values were calculated beforehand in the DFT code, with the same PAW files. A threshold shift is the vacuum step of a blank, which is the same stack with a layer of HfO₂, less this stack's.", "check_against_measurements": "This method missed its check: for six elements, differences between mean shifts were 0.32 V off, where 0.25 was allowed and predicting no change gives 0.44. That supports a large change's direction, and not its size. The other quantities are unchecked. No measured shift was compared for Ga. No measured shift was compared for Sn.", "limits": "There is no silicon channel, gate metal or fixed charge, and the layer was put at the interface by hand. The potentials have no explicit long-range electrostatics. PET-MAD's energies favour large dipoles more than r²SCAN's do, so it probably exaggerates differences between layers. The slab's free faces can set its gap. The melt's height is fixed by an assumed volume for each oxide, which the added thickness mostly repeats.", "note": "This is one small glass. Its step scatters from glass to glass by 0.6 to 1.2 V, depending on the layer, so only the mean of many is a prediction. A state's shares are as the DFT code divides it among the atoms, and another division would give other shares.", "zero_of_the_shifts": "The blank only adds HfO₂ to HfO₂, which should shift nothing, yet its vacuum step lies 0.26 ± 0.05 V from that of the stack with no layer, for an unknown cause. So the zero of these shifts is unsure by about that much, and those from the blank were mostly more negative than the measured ones.", "threshold_shift_of_all_cells_V": {"mean": 0.035, "standard_error": 0.071, "cells": 122, "mean_from_the_stack_with_no_layer": 0.296}, "r2SCAN": {"vacuum_step_hafnia_less_silica_eV": -1.052, "slab_gap_eV": 2.375, "highest_filled_state_shares": {"Si": 0.0, "O": 0.96, "Hf": 0.04, "Sn": 0.0, "Ga": 0.0}, "lowest_empty_state_shares": {"Si": 0.02, "O": 0.57, "Hf": 0.06, "Sn": 0.29, "Ga": 0.06}, "threshold_shift_V": -0.8, "largest_force_left_eV_per_angstrom": 0.093, "dopants": {"Ga": {"effective_coordination_number": 4.01, "oxygen_bond_angstrom": 1.857, "share_of_its_oxygens_on_Si": 0.47, "share_of_its_oxygens_on_Hf": 0.53}, "Sn": {"effective_coordination_number": 5.15, "oxygen_bond_angstrom": 2.031, "share_of_its_oxygens_on_Si": 0.29, "share_of_its_oxygens_on_Hf": 0.59}}, "Si_O_Si_bridges": 42, "oxygens_on_one_Si": 12, "O_O_bonds": 0}, "structure_from_the_learned_potentials": {"cell_angstrom": [10.5, 10.5, 29.0], "elements": "Si Si Si O O O O O Si O O O O O O O O O Si O Si O O O Si O O O O O Si O Si O O Si Si O Si Si Si O O O Si O O O Si O O Si O Si Si O O O O O O O O Si O O O Si Si O Si Si Hf O O Hf Hf O Hf O O O O O O Hf O Hf O Hf Hf O O Hf Hf O O O O Hf O O Hf O O O O Hf Hf Hf O Hf O O O O O Hf O O O O O Hf O Hf Hf O Hf O O O Hf O Hf O O O O O Hf O O O O O O O O Sn O O O Sn O O Ga Sn O Sn O O Ga O Ga Ga", "tags": "1010001100100101101101001010101101011000111101100110110100011001010110001221222122211212222212121222111211211122111121211121212211112222212111211111111111111111111111", "positions_angstrom": [[6.342, 9.279, 10.51], [5.356, 6.507, 5.89], [5.577, 1.528, 9.188], [4.18, 5.397, 5.729], [1.628, 4.806, 5.657], [1.114, 8.47, 7.824], [5.024, 2.262, 10.51], [5.065, 4.308, 12.193], [8.049, 5.33, 6.102], [6.78, 2.412, 8.554], [6.034, 10.135, 14.824], [6.089, 2.103, 6.038], [2.906, 4.525, 7.953], [2.521, 2.575, 12.805], [0.042, 10.028, 6.025], [8.115, 2.837, 14.152], [6.827, 5.954, 11.095], [6.75, 5.894, 5.296], [3.212, 5.531, 9.198], [5.513, 9.43, 11.901], [1.043, 8.726, 6.232], [5.637, 8.047, 9.717], [2.514, 9.02, 5.672], [9.442, 9.755, 8.358], [0.387, 0.848, 9.648], [4.476, 9.098, 7.576], [1.832, 7.754, 12.156], [7.927, 3.803, 6.61], [1.915, 10.412, 12.655], [8.487, 1.21, 6.807], [8.015, 4.819, 10.961], [1.406, 1.676, 10.609], [0.017, 8.71, 8.982], [7.294, 3.384, 11.272], [3.513, 2.834, 6.016], [1.474, 1.454, 12.246], [8.917, 10.156, 11.548], [0.571, 7.324, 5.571], [4.574, 1.642, 6.389], [4.758, 7.742, 8.41], [5.793, 2.897, 11.796], [9.457, 0.797, 10.476], [6.133, 0.086, 9.614], [5.719, 1.953, 13.072], [0.358, 5.767, 6.01], [8.001, 0.249, 12.684], [0.874, 9.765, 9.888], [5.62, 6.753, 7.472], [9.351, 6.058, 8.536], [2.323, 5.613, 10.612], [8.803, 4.923, 9.555], [4.083, 9.208, 5.995], [4.705, 5.194, 9.756], [2.686, 6.397, 12.025], [9.804, 0.37, 7.229], [9.807, 7.346, 9.431], [4.896, 7.964, 5.271], [0.142, 5.61, 7.631], [4.504, 1.344, 7.994], [7.929, 9.088, 10.756], [1.87, 5.104, 15.9], [0.369, 1.413, 7.934], [4.37, 0.25, 5.571], [5.265, 5.591, 11.224], [9.456, 5.36, 5.275], [10.098, 9.232, 12.217], [3.315, 7.041, 8.576], [1.067, 9.027, 12.866], [8.543, 10.43, 16.734], [8.207, 6.273, 7.422], [3.06, 4.377, 6.33], [7.349, 2.369, 7.018], [4.879, 7.234, 18.958], [9.907, 5.226, 23.673], [6.41, 8.033, 23.728], [8.148, 0.316, 19.606], [1.16, 9.184, 23.298], [9.909, 10.476, 23.674], [8.158, 3.933, 23.302], [8.474, 3.367, 19.278], [1.159, 7.714, 21.907], [1.157, 5.19, 21.715], [2.908, 5.226, 23.669], [8.562, 5.525, 15.19], [7.066, 10.479, 17.41], [2.909, 1.35, 22.199], [2.902, 0.744, 20.067], [8.161, 9.183, 23.302], [6.406, 2.783, 23.729], [6.408, 1.347, 22.204], [1.158, 3.934, 23.297], [8.156, 2.462, 21.916], [6.464, 1.17, 20.09], [2.91, 6.6, 22.199], [7.92, 5.232, 19.485], [4.667, 10.439, 21.716], [3.274, 4.556, 18.437], [2.91, 8.036, 23.724], [4.664, 5.19, 21.717], [4.659, 3.934, 23.299], [3.575, 2.816, 15.833], [0.415, 4.657, 18.241], [9.527, 7.768, 18.566], [8.159, 7.713, 21.913], [4.969, 5.299, 15.654], [8.627, 0.598, 15.274], [8.158, 5.187, 21.719], [3.406, 6.461, 15.357], [10.158, 2.772, 18.43], [4.717, 0.498, 19.383], [4.661, 7.714, 21.911], [9.906, 1.348, 22.202], [3.885, 8.173, 14.569], [8.526, 6.146, 17.609], [1.465, 1.825, 18.256], [1.482, 10.036, 17.178], [8.158, 10.438, 21.719], [4.663, 3.832, 17.35], [6.408, 5.224, 23.676], [8.17, 8.939, 19.31], [4.821, 2.176, 18.266], [10.013, 1.178, 20.081], [1.157, 10.439, 21.715], [6.83, 6.218, 16.149], [9.912, 8.035, 23.725], [2.011, 6.019, 18.486], [4.662, 9.184, 23.3], [1.156, 2.463, 21.908], [1.142, 0.061, 19.467], [0.609, 8.696, 19.285], [0.098, 4.103, 14.387], [9.328, 0.806, 17.857], [6.41, 6.597, 22.203], [4.659, 2.464, 21.91], [9.908, 6.599, 22.201], [6.409, 10.474, 23.678], [2.91, 10.476, 23.668], [6.4, 6.482, 20.028], [2.907, 2.786, 23.723], [9.658, 3.175, 16.558], [10.259, 5.16, 16.314], [3.351, 7.009, 17.314], [9.909, 2.785, 23.726], [9.568, 6.376, 19.978], [6.261, 5.001, 17.861], [9.278, 8.968, 16.677], [3.08, 6.847, 19.923], [5.103, 9.077, 19.251], [2.617, 5.553, 13.471], [5.552, 8.572, 13.604], [1.308, 1.824, 15.296], [0.003, 1.684, 12.896], [5.927, 7.804, 17.053], [9.896, 2.085, 14.734], [4.131, 10.454, 17.258], [0.551, 7.065, 17.063], [8.797, 4.49, 13.69], [2.612, 1.18, 16.693], [6.649, 7.187, 14.4], [2.171, 3.619, 14.418], [4.319, 6.753, 11.914], [0.947, 8.591, 14.442], [5.625, 9.604, 16.583], [9.094, 5.156, 12.104], [7.07, 1.12, 13.913], [0.635, 8.773, 16.184]]}, "structure_after_r2SCAN": {"cell_angstrom": [10.5, 10.5, 29.0], "elements": "Si Si Si O O O O O Si O O O O O O O O O Si O Si O O O Si O O O O O Si O Si O O Si Si O Si Si Si O O O Si O O O Si O O Si O Si Si O O O O O O O O Si O O O Si Si O Si Si Hf O O Hf Hf O Hf O O O O O O Hf O Hf O Hf Hf O O Hf Hf O O O O Hf O O Hf O O O O Hf Hf Hf O Hf O O O O O Hf O O O O O Hf O Hf Hf O Hf O O O Hf O Hf O O O O O Hf O O O O O O O O Sn O O O Sn O O Ga Sn O Sn O O Ga O Ga Ga", "tags": "1010001100100101101101001010101101011000111101100110110100011001010110001221222122211212222212121222111211211122111121211121212211112222212111211111111111111111111111", "positions_angstrom": [[6.388, 9.302, 10.456], [5.356, 6.507, 5.89], [5.594, 1.516, 9.179], [4.18, 5.397, 5.729], [1.628, 4.806, 5.657], [1.114, 8.47, 7.824], [5.077, 2.226, 10.534], [5.105, 4.382, 12.134], [8.049, 5.33, 6.102], [6.78, 2.412, 8.554], [6.28, 10.58, 14.909], [6.089, 2.103, 6.038], [2.906, 4.525, 7.953], [2.566, 2.806, 12.683], [0.042, 10.028, 6.025], [8.305, 3.145, 14.101], [6.861, 5.98, 10.982], [6.75, 5.894, 5.296], [3.217, 5.529, 9.18], [5.518, 9.508, 11.806], [1.043, 8.726, 6.232], [5.692, 8.066, 9.672], [2.514, 9.02, 5.672], [9.442, 9.755, 8.358], [0.376, 0.871, 9.649], [4.476, 9.098, 7.576], [1.922, 7.928, 12.02], [7.927, 3.803, 6.61], [1.99, 10.602, 12.582], [8.487, 1.21, 6.807], [8.047, 4.853, 10.903], [1.389, 1.762, 10.549], [0.017, 8.71, 8.982], [7.344, 3.424, 11.244], [3.513, 2.834, 6.016], [1.529, 1.646, 12.19], [8.938, 10.179, 11.598], [0.571, 7.324, 5.571], [4.574, 1.642, 6.389], [4.758, 7.742, 8.41], [5.839, 2.967, 11.768], [9.456, 0.821, 10.523], [6.226, 0.087, 9.522], [5.864, 2.098, 13.098], [0.358, 5.767, 6.01], [7.935, 0.181, 12.755], [0.851, 9.782, 9.898], [5.62, 6.753, 7.472], [9.351, 6.058, 8.536], [2.321, 5.669, 10.578], [8.828, 4.877, 9.496], [4.083, 9.208, 5.995], [4.718, 5.161, 9.687], [2.774, 6.566, 11.893], [9.804, 0.37, 7.229], [9.801, 7.347, 9.433], [4.896, 7.964, 5.271], [0.142, 5.61, 7.631], [4.504, 1.344, 7.994], [7.969, 9.099, 10.798], [2.071, 5.477, 15.78], [0.369, 1.413, 7.934], [4.37, 0.25, 5.571], [5.297, 5.638, 11.123], [9.456, 5.36, 5.275], [10.163, 9.347, 12.308], [3.315, 7.041, 8.576], [1.207, 9.186, 12.8], [8.824, 10.814, 16.673], [8.207, 6.273, 7.422], [3.06, 4.377, 6.33], [7.349, 2.369, 7.018], [5.101, 7.691, 18.87], [10.126, 5.699, 23.552], [6.63, 8.506, 23.608], [8.378, 0.791, 19.494], [1.38, 9.657, 23.176], [10.128, 10.949, 23.553], [8.377, 4.406, 23.181], [8.707, 3.806, 19.146], [1.378, 8.187, 21.786], [1.376, 5.662, 21.594], [3.127, 5.699, 23.548], [8.775, 5.831, 15.126], [7.361, 10.905, 17.385], [3.128, 1.823, 22.078], [3.107, 1.193, 19.955], [8.38, 9.656, 23.181], [6.625, 3.256, 23.608], [6.627, 1.82, 22.083], [1.378, 4.407, 23.176], [8.376, 2.935, 21.794], [6.685, 1.641, 19.97], [3.129, 7.073, 22.078], [8.147, 5.668, 19.373], [4.886, 10.912, 21.595], [3.542, 5.034, 18.318], [3.129, 8.509, 23.603], [4.883, 5.663, 21.596], [4.878, 4.406, 23.178], [3.811, 3.24, 15.688], [0.664, 5.082, 18.147], [9.79, 8.204, 18.487], [8.379, 8.186, 21.792], [5.205, 5.773, 15.54], [8.892, 0.954, 15.202], [8.377, 5.66, 21.598], [3.612, 6.888, 15.225], [10.417, 3.21, 18.353], [4.932, 0.958, 19.304], [4.881, 8.187, 21.79], [10.126, 1.82, 22.081], [4.277, 8.488, 14.396], [8.765, 6.601, 17.516], [1.719, 2.254, 18.133], [1.725, 10.463, 17.013], [8.377, 10.91, 21.598], [4.901, 4.275, 17.222], [6.627, 5.697, 23.555], [8.493, 9.413, 19.242], [4.989, 2.612, 18.138], [10.251, 1.648, 19.968], [1.376, 10.912, 21.594], [7.094, 6.643, 16.078], [10.131, 8.508, 23.604], [2.247, 6.47, 18.384], [4.882, 9.657, 23.179], [1.376, 2.936, 21.787], [1.363, 0.496, 19.355], [0.916, 9.11, 19.136], [0.301, 4.44, 14.257], [9.639, 1.208, 17.755], [6.629, 7.07, 22.082], [4.879, 2.937, 21.789], [10.127, 7.072, 22.08], [6.628, 10.947, 23.557], [3.129, 10.949, 23.547], [6.635, 6.94, 19.897], [3.126, 3.259, 23.602], [9.924, 3.573, 16.474], [10.52, 5.563, 16.214], [3.571, 7.457, 17.183], [10.128, 3.258, 23.605], [9.812, 6.81, 19.878], [6.528, 5.375, 17.752], [9.541, 9.353, 16.581], [3.307, 7.314, 19.816], [5.37, 9.546, 19.121], [2.784, 5.811, 13.379], [5.998, 9.088, 13.605], [1.557, 2.207, 15.194], [0.07, 1.854, 12.879], [6.192, 8.209, 17.02], [10.134, 2.464, 14.702], [4.357, 10.878, 17.202], [0.794, 7.454, 16.979], [8.982, 4.817, 13.634], [2.87, 1.607, 16.597], [7.087, 7.697, 14.386], [2.391, 3.955, 14.28], [4.376, 6.846, 11.701], [1.268, 8.716, 14.383], [5.88, 10.01, 16.642], [9.151, 5.299, 11.978], [7.346, 1.468, 13.904], [0.909, 9.14, 16.09]]}, "run_times": ["melt and quench of 2 cells with the learned potential PET-MAD, 64 runs (166 atoms): 2,485 to 5,979 s each on 4 vCPUs (AMD EPYC, Intel Xeon).", "r²SCAN relaxation, 128 runs (166 atoms): 150 to 1,558 s each on 16 vCPUs (AMD EPYC, Intel Xeon).", "HSE06 single point, 4 runs (166 atoms): 434 to 637 s each on 16 vCPUs (AMD EPYC)."]}